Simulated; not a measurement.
{"formula": "BaRuIn2Ga", "space_group": "P4/mmm", "property": "orbital make-up of the electronic states", "method": {"name": "r²SCAN, with Löwdin's projections of the states", "program": "our DFT code", "known_error": "In our tests on 61 crystals, our DFT code and VASP agreed within 0.05 eV on a centre and 1 point on a share nine times in ten, but another choice of orbitals often changes a share by 10 to 60% of itself, and typically moves a centre by 0.1 eV, or by 0.3 for an early metal's d and 0.7 for a metal's p."}, "notes": ["Our DFT code projects the states on free atoms' orbitals, made orthogonal by Löwdin's method, and our own script averages over energy, so counts and shares are approximate.", "A shell's centre is the mean energy of the middle 80% of its filled states, over all its element's atoms, and its marks are the means around their 10% and 90% points. Its count includes its share of the bonds, so a formally empty shell has one too.", "Energies are from the Fermi level, and states are counted down to −12 eV, or −17 for Ba 5p, In 5s, In 5p, Ga 4s and Ga 4p. A shell may have gaps between its marks, so its centre is a mean and needn't be a level. Weight in a distant band can pull a mark far out, and the centre too.", "Densities of states are of both spins, and are converged to about 5%, except beside narrow peaks and in dips. Those at the Fermi level are averaged over about 0.1 eV, so beside a steep edge they take in its tail.", "The rest of the states lies in shells that aren't named, such as most elements' outer s, or in no orbital, as between the atoms. Most metals' empty p shells aren't projected on, so their neighbours' counts and shares take in part of that weight.", "The empty d shell of Ba is projected on for the shares, and not for the counts.", "The d shell of Ba is wide enough to take in part of the neighbours' states, so its weight at the Fermi level can be too high.", "These states are calculated without spin–orbit coupling, which would split Ba 5p and In 5p."], "structure": {"cell": {"a": 5.172, "c": 4.876}, "sites": [["Ba", "1a", 0, 0, 0], ["Ru", "1d", 0.5, 0.5, 0.5], ["In", "2e", 0, 0.5, 0.5], ["Ga", "1c", 0.5, 0.5, 0]], "relaxed_in": "r²SCAN", "starting_structure": "a calculated one from the Alexandria database"}, "values": {"filled_shells": {"Ba 5p": {"electrons_per_atom": 5.9, "centre_eV": -14.29, "lower_mark_eV": -14.6, "upper_mark_eV": -13.9}, "Ru 4d": {"electrons_per_atom": 7.5, "centre_eV": -2.57, "lower_mark_eV": -4.3, "upper_mark_eV": -1.4}, "In 5s": {"electrons_per_atom": 1.3, "centre_eV": -5.69, "lower_mark_eV": -7.5, "upper_mark_eV": -4.2}, "In 5p": {"electrons_per_atom": 2.1, "centre_eV": -2.64, "lower_mark_eV": -7.4, "upper_mark_eV": -0.5}, "Ga 4s": {"electrons_per_atom": 1.3, "centre_eV": -6.28, "lower_mark_eV": -7.8, "upper_mark_eV": -4.4}, "Ga 4p": {"electrons_per_atom": 2.1, "centre_eV": -2.72, "lower_mark_eV": -6.4, "upper_mark_eV": -0.7}}, "states_at_the_fermi_level_per_eV_per_atom": 0.66, "mean_states_per_eV_per_atom_in_ranges_from_the_fermi_level": {"−1.5 to 0 eV": 0.36, "−0.3 to 0 eV": 0.55, "0 to 0.3 eV": 0.51, "0 to 1.5 eV": 0.56}, "shares_at_the_fermi_level_percent": {"Ba 5d": 36, "Ru 4d": 31, "In 5p": 21, "Ga 4p": 8, "the rest": 3}, "states_at_the_fermi_level_per_eV_per_atom_of_its_element": {"Ba 5d": 1.21, "Ru 4d": 1.02, "In 5s": 0.006, "In 5p": 0.35, "Ga 4s": 0.005, "Ga 4p": 0.25}}, "ground_state": {"method": "r²SCAN", "program": "our DFT code", "energy_above_hull_meV_per_atom": 105, "magnetic_order": "none"}, "notes_on_the_results": {"notes": ["Within 1.5 eV of the Fermi level the density of states, per eV and atom and averaged over about 0.1 eV, is highest (0.89) at +0.85 eV. Within 1.5 eV of the Fermi level it is lowest (0.20) at −0.70 eV."]}, "run_times": {"this_property": ["Our DFT code, r²SCAN single point with density of states, 2 runs (5 atoms, 7×7×7 k-mesh, 2,366-point k-mesh for the density of states): 26 to 30 s each on 4 vCPUs (Intel Xeon).", "Of these, the runs added for the analysis of the shells (methods run: r²SCAN) used 1.7 vCPU-minutes.", "Of these, the runs added for the analysis of the Fermi level (methods run: r²SCAN) used 2.0 vCPU-minutes.", "A calculation may also rest on runs that weren't added for it."]}}